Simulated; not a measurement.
{"formula": "Pb3Ti2O7", "space_group": "I4/mmm", "property": "Seebeck coefficient against doping and temperature", "of": {"carriers": "electrons"}, "method": {"name": "Boltzmann equation at a constant relaxation time, on r²SCAN's bands with spin–orbit coupling", "program": "The DFT code and BoltzTraP2 26.3.1", "known_error": "In our only tests with gaps over 1 eV in r²SCAN, on three oxides and TiCoSb, whose gaps reach 2.2 eV, it fell short of all 14 measured coefficients, typically by a third. Our checks add no k-points between the lines that a note describes, so a value can occasionally be off by several times what they show, above all where many bands cross near an edge, as in a supercell."}, "notes": ["Each mass is that of one parabolic band with as many electrons and the same conductivity or Seebeck coefficient.", "While one sign of carrier conducts, the coefficient depends on how the relaxation time changes with energy, and not on its length. The second set of values has scattering in proportion to the density of states, which in doped crystals missed measurements by more, nearly always falling short, and sometimes had the wrong sign.", "The highest power factor is sought among the dopings of 10¹⁷ to 10²¹ per cm³ that give the coefficient the carriers' own sign, and leave the Fermi level within 0.5 eV of the gap.", "Doping only moves the Fermi level in the static crystal's bands, which is crude at 10²¹ per cm³. Phonon drag and polarons are left out, and whether the crystal can be so doped or so heated isn't calculated.", "The remaining notes are on the crystal's structure and ground state.", "The gap in r²SCAN is typically 20 to 30% too narrow, by our tests."], "caution": "Some of these results are doubtful; see the notes after them.", "values": {"net_doping_per_cm3": [1e+18, 1e+19, 1e+20, 1e+21], "seebeck_coefficient_microvolt_per_K": {"300 K": [-569, -371, -174, -29], "600 K": [-630, -431, -234, -62], "900 K": [-670, -471, -274, -100]}, "seebeck_coefficient_with_scattering_by_density_of_states_microvolt_per_K": {"300 K": [-565, -367, -169, -22], "600 K": [-621, -422, -224, -42], "900 K": [-651, -453, -254, -59]}, "seebeck_coefficient_by_axis_microvolt_per_K": {"a": {"300 K": [-569, -371, -174, -29], "600 K": [-630, -431, -234, -62], "900 K": [-670, -471, -274, -99]}, "c": {"300 K": [null, null, null, -157], "600 K": [-1195, -995, -785, -483], "900 K": [-1152, -955, -746, -446]}}, "conductivity_over_relaxation_time_1e18_per_ohm_m_s": {"300 K": [0.037, 0.37, 3.7, 31], "600 K": [0.035, 0.35, 3.5, 30], "900 K": [0.033, 0.33, 3.3, 28]}, "conductivity_over_relaxation_time_by_axis_1e18_per_ohm_m_s": {"a": {"300 K": [0.056, 0.56, 5.5, 46], "600 K": [0.053, 0.53, 5.2, 45], "900 K": [0.05, 0.5, 4.9, 42]}, "c": {"300 K": [null, null, null, 0.0062], "600 K": [3.2e-06, 3.3e-05, 0.0004, 0.038], "900 K": [3.9e-05, 0.0004, 0.0045, 0.16]}}, "undoped_seebeck_coefficient_microvolt_per_K": {"900 K": 114}, "undoped_seebeck_coefficient_with_scattering_by_density_of_states_microvolt_per_K": {"900 K": 165}, "undoped_seebeck_coefficient_by_axis_microvolt_per_K": {"a": {"900 K": 90}, "c": {"900 K": 1166}}, "undoped_conductivity_over_relaxation_time_1e18_per_ohm_m_s": {"900 K": 0.00019}, "undoped_conductivity_over_relaxation_time_by_axis_1e18_per_ohm_m_s": {"a": {"900 K": 0.00028}, "c": {"900 K": 1.3e-05}}, "undoped_carriers_of_each_sign_per_cm3": {"900 K": 2600000000000000.0}, "fermi_level_above_the_conduction_band_bottom_eV": {"300 K": [-0.12, -0.06, 0.01, 0.23], "600 K": [-0.28, -0.16, -0.03, 0.22], "900 K": [-0.45, -0.27, -0.08, 0.2]}, "conductivity_mass_in_electron_masses": {"300 K": [0.76, 0.76, 0.77, 0.91], "600 K": [0.8, 0.8, 0.81, 0.93], "900 K": [0.85, 0.85, 0.86, 0.99]}, "seebeck_mass_in_electron_masses": {"300 K": [1.8, 1.8, 1.6, 0.97], "600 K": [1.4, 1.4, 1.4, 1.1], "900 K": [1.3, 1.3, 1.3, 1.2]}, "highest_power_factor_over_relaxation_time_1e10_W_per_m_K2_s": {"300 K": 11, "600 K": 21, "900 K": 32}, "doping_at_that_power_factor_per_cm3": {"300 K": 1e+20, "600 K": 2e+20, "900 K": 4e+20}, "seebeck_coefficient_at_that_power_factor_microvolt_per_K": {"300 K": -168, "600 K": -169, "900 K": -166}, "gap_of_these_bands_eV": 1.8}, "structure": {"cell": {"a": 3.923, "c": 20.747}, "sites": [["Pb", "2a", 0, 0, 0], ["Pb", "4e", 0, 0, 0.1857], ["Ti", "4e", 0, 0, 0.4034], ["O", "2b", 0, 0, 0.5], ["O", "4e", 0, 0, 0.3096], ["O", "8g", 0, 0.5, 0.0958]], "relaxed_in": "r²SCAN", "starting_structure": "a calculated one from the Alexandria database"}, "ground_state": {"method": "r²SCAN", "program": "dft", "energy_above_hull_meV_per_atom": 67, "magnetic_order": "none"}, "notes_on_the_results": {"notes": ["The bands have a gap of 1.80 eV, against a gap of 1.82 eV without spin–orbit coupling.", "Within 0.3 eV of their bottom, the conduction bands have minima at the zone-boundary point k = (0, 0, 1) (one valley) and at Γ (one valley). Here k is in the reciprocal axes of the conventional cell. Valleys with a barrier of under 15 meV between them count as one. Where two bands cross, the interpolation can make the crossing look like a valley.", "The sums count the calculated bands' states within 1.2 eV of the band edges, with BoltzTraP2's limit on the Fermi function's argument (fd._FD_XMAX) set to 60. For the second set, our script finds the mean squared velocity at each energy in bins of 0.005 meV, on up to eight randomly shifted k-meshes.", "BoltzTraP2 interpolated the bands from 490 k-points that symmetry leaves distinct, and misses further points near the edges by about 1 meV. The crystal's lattice planes lie up to 10.4 Å apart, so each k-point near a band edge was put on a line of 16 across the zone, at right angles to those planes. As a check, the sums were repeated with lines of half as many, and with a Fourier series that is smoother from one line to the next, each time with other random shifts. That changes the given tables of Seebeck coefficients and conductivities by 4% or less, with a coefficient's size taken as at least 86 μV/K and at most 500. Any that it changes by over 5%, or doesn't give, is null, as is an axis's coefficient wherever its conductivity is. So is any mass or power factor that rests on one, or itself changes by over 10%, or whose best doping isn't settled.", "The undoped values hang on the gap, and the coefficient above all on the assumption that electrons and holes have the same relaxation time. At 900 K they hold only for a perfect crystal, since a real one's defects can outnumber so few carriers. At 300 and 600 K so few carriers cross the gap that they aren't given.", "The values without an axis are for grains of all orientations side by side. It can conduct under 5% as well along c as it does at best, so the coefficient there is of little use."]}, "run_times": {"this_property": ["r²SCAN+SOC single point with band energies, 3 runs (12 atoms, 64 k-points): from 10 s (bands at 35 k-points) to 18 s (bands at 94 k-points) on 16 vCPUs (AMD EPYC), summing to 44 s.", "r²SCAN+SOC single point with band energies, 2 runs (12 atoms, 64 k-points, bands at 158 k-points): 63 s to 3.8 min each on 4 vCPUs (Intel Xeon).", "BoltzTraP2, band interpolation and Boltzmann transport, 3 runs (12 atoms, 10 bands): from 27 s to 28 s (both of those: 490 irreducible k-points) on 4 vCPUs (AMD EPYC), summing to 82 s.", "BoltzTraP2, band interpolation and search for valleys (12 atoms, 10 bands, 180 irreducible k-points): 3 s on 4 vCPUs (AMD EPYC).", "Together these used 37 vCPU-minutes."]}}